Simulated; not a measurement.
{"formula": "KTe2O6", "space_group": "C2/m", "property": "spin–orbit splittings at the band edges", "method": {"name": "r²SCAN with spin–orbit coupling", "program": "dft", "known_error": "In our tests on 11 semiconductors with no atom heavier than tellurium, r²SCAN's split-off energies were typically 5% under the measured ones (in Carrier and Wei, arXiv:cond-mat/0403409), while its gaps are usually too narrow, and its spin splittings have had only one test against measurement (Sakano et al., arXiv:1205.3005)."}, "notes": ["The bands, and so the gap, were made self-consistent with spin–orbit coupling, with no atom moved.", "The crystal has an inversion, which with time reversal keeps every level twofold, so no band's spins are split.", "Coordinates of k are in the reciprocal axes of the conventional cell.", "The remaining notes are on the crystal's structure and ground state.", "The gap in r²SCAN is typically 20 to 30% too narrow, by our tests."], "caution": "The crystal's structure or ground state is in some doubt; see the notes after the results.", "structure": {"cell": {"a": 12.428, "b": 7.268, "c": 12.127, "beta": 106.7}, "sites": [["K", "4i", 0.0575, 0, 0.6865], ["K", "4i", 0.4092, 0, 0.8083], ["Te", "2a", 0, 0, 0], ["Te", "2d", 0, 0.5, 0.5], ["Te", "4e", 0.25, 0.25, 0], ["Te", "4f", 0.25, 0.25, 0.5], ["Te", "4i", 0.2375, 0, 0.2599], ["O", "4i", 0.0843, 0, 0.1597], ["O", "4i", 0.2401, 0, 0.5561], ["O", "4i", 0.3025, 0, -0.0019], ["O", "4i", 0.4964, 0, 0.3499], ["O", "8j", 0.0886, 0.1884, 0.9569], ["O", "8j", 0.1156, 0.2972, 0.5418], ["O", "8j", 0.1664, 0.1876, 0.3452], ["O", "8j", 0.2392, 0.2649, 0.8428]], "relaxed_in": "r²SCAN", "starting_structure": "a measured one from the Crystallography Open Database"}, "values": {"r²SCAN_gap_without_the_coupling_eV": 1.66, "r²SCAN_gap_with_the_coupling_eV": 1.66, "valence_top_at": "near k = (0.88, 0, −0.29)", "conduction_bottom_at": "Γ", "valence_spin_splitting_meV": 0, "valence_spin_splitting_coefficient_α_eV_Å": 0, "conduction_spin_splitting_meV": 0, "conduction_spin_splitting_coefficient_α_eV_Å": 0}, "ground_state": {"method": "r²SCAN", "program": "dft", "energy_above_hull_meV_per_atom": 0, "magnetic_order": "none"}, "notes_on_the_results": {"notes": ["Without the coupling, neither edge is a threefold level that lies clear of the other bands, so no split-off energy is given.", "The remaining notes are on the crystal's structure and ground state.", "Learned potentials relaxed some other structures of this formula and put them higher, and DFT didn't calculate them, so one may still be lower."]}, "run_times": {"this_property": ["r²SCAN+SOC single point with band energies (36 atoms, 24 k-points, with a search for the band edges over many further k-points): 46 s on 16 vCPUs (AMD EPYC)."]}}